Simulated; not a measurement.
{"series": "O K edges: oxygen vacancies in amorphous In–Ga oxide (In:Ga = 1:2)", "what_changes": "the site", "about": "These values are gathered from the members' own records, and the series may have further members that aren't given here. A pair of members is compared in the methods that have both. The methods disagree on it if two put it in opposite orders, each by more than any stated margin, and it's otherwise too close to tell if one is within that margin. Signs are counted likewise. A percentage is null where the mean size is within the margin. Agreement between methods doesn't show that they're right.", "quantities": [{"quantity": "the edge of the most changed O within 4 Å at charge +2, in eV", "methods_and_checks": ["Plane-wave PAW DFT in VASP 6.6.1, with the potentials In_d, Ga_d_GW, Zn, O and H, at 450 eV, in a periodic amorphous cell of about 72 metal atoms, made self-consistent at the one k-point (¼, ¼, ¼). Each run begins with a rough one in PBEsol, which in a charged cell gives a BRMIX warning, as it starts from neutral atoms. Every run is a single point at a structure that r²SCAN relaxed in our DFT code, in a cell that a learned potential had quenched. A defect's structure is a minimum from a search about one site. It needn't be the lowest there, nor its charge the stable one. The cell has one defect for about 100 O, and a uniform background cancels any charge. Its O are matched to the perfect film's by the least movement, which also names any vacant site, and a distance from the defect is from the nearest of that site and its H. The O K edge is the absorption of X-rays by one O's 1s electron, in the dipole approximation, as the mean of three polarisations. The cell is made self-consistent, without spin, with a whole 1s electron or half of one taken from that O and from the cell, in the meta-GGA r²SCAN or LAK. With that density held, the empty levels are found at four special k-points. A line's energy is its level, plus the cost in total energy of the whole hole in the same functional, plus one constant for each method, which puts crystalline ZnO's highest peak at 537.6 eV, the median of seven published spectra, which span 1.1 eV. Lines are Gaussians, 1 eV wide at half height, and there are no vibrations or excitations of a second electron. Everything is for 528 to 548 eV. The edge is where the cross-section first reaches 0.25 Mb, the mean energy is weighted by it, and a peak is a maximum that stands out by 3% of the highest. An initial-state shift is the depth of r²SCAN's 1s level with no hole, less the mean in the perfect cell. For that, the levels of the half of the atoms that lie furthest from the defect are aligned with the perfect cell's. The O is the hydroxyl's, or at a vacancy the one within 4 Å whose level the vacancy changes most, up or down. It's compared with the O at the same site of the perfect film. A film's spectrum would be the mean over all its O. The initial-state shifts aren't corrected for the charged defect's periodic images or background. In, Ga and Zn count as bonded to O within 2.65, 2.35 and 2.5 Å, and to H within 2.45, 2.2 and 2.25, and H to O within 1.3. At three sites in r²SCAN with a whole hole, a 3×3×3 mesh in place of the four k-points changed the cross-section by 1% on average, and moved the edge and peaks by at most 0.1 eV, though a faint peak can come or go. No larger cell was tried, and no second code has repeated a spectrum. Six measured peaks of crystalline β-Ga₂O₃, In₂O₃ and Mg(OH)₂ were compared with our nearest ones. On the scale that we had fixed beforehand, from the highest peaks of ZnO and MgO, r²SCAN's with a whole hole were 1.0 eV off on average, or 30% of the peaks' spacing, which misses our bar of 15%. That matched different peaks of MgO, so after seeing the spectra we set the scale here on ZnO alone. On it the miss is 0.5 eV (15%) with a whole hole in either functional, which is no fresh test. Half a hole does as well on the oxides, but gives no separate first peak in the hydroxide. The heights weren't checked, and we found no measured spectrum of a film like these or of a defect."], "members": [{"note": "Its form leaves a lasting rearrangement of the film. Its form lies over another that a wider search found at its site.", "r²SCAN, whole hole": 532.23, "r²SCAN, half a hole": 532.13, "LAK, whole hole": 532.21}, {"r²SCAN, whole hole": 532.23, "r²SCAN, half a hole": 532.12, "LAK, whole hole": 532.21}, {"note": "Its form leaves a lasting rearrangement of the film. Its form lies over another that a wider search found at its site.", "r²SCAN, whole hole": 532.57, "r²SCAN, half a hole": 532.42}, {"note": "Its form lies over another that a wider search found at its site."}, {"note": "Its form leaves a lasting rearrangement of the film.", "r²SCAN, whole hole": 532.07, "r²SCAN, half a hole": 532.01}, {"note": "Its form lies over another that a wider search found at its site."}, {"note": "Its form lies over another that a wider search found at its site.", "r²SCAN, whole hole": 532.17, "r²SCAN, half a hole": 532.33, "LAK, whole hole": 532.05}, {"r²SCAN, whole hole": 533.22, "r²SCAN, half a hole": 533.21, "LAK, whole hole": 533.2}, {"member": "cell 2, site 159, O 82 (InGa2)", "note": "Its form leaves a lasting rearrangement of the film.", "r²SCAN, whole hole": 532.5, "r²SCAN, half a hole": 532.36, "LAK, whole hole": 532.48}, {"r²SCAN, whole hole": 531.96, "r²SCAN, half a hole": 531.65, "LAK, whole hole": 531.93}, {"r²SCAN, whole hole": 532.76, "r²SCAN, half a hole": 532.78, "LAK, whole hole": 532.69}, {"member": "cell 3, site 121, O 94 (InGa2)", "note": "Its form lies over another that a wider search found at its site.", "r²SCAN, whole hole": 532.27, "r²SCAN, half a hole": 532.21, "LAK, whole hole": 532.24}, {"member": "cell 3, site 121, from a later search, O 76 (InGa2)", "r²SCAN, whole hole": 532.16, "r²SCAN, half a hole": 532.0, "LAK, whole hole": 532.12}, {"note": "Its form leaves a lasting rearrangement of the film.", "r²SCAN, whole hole": 532.74, "r²SCAN, half a hole": 532.74, "LAK, whole hole": 532.72}, {"member": "cell 3, site 99, O 106 (InGa2)", "r²SCAN, whole hole": 531.95, "r²SCAN, half a hole": 531.85, "LAK, whole hole": 531.93}, {"member": "cell 4, site 100, O 145 (In2Ga)", "note": "Its form leaves a lasting rearrangement of the film. Its form lies over another that a wider search found at its site.", "r²SCAN, whole hole": 531.05, "r²SCAN, half a hole": 531.13, "LAK, whole hole": 530.9}, {"member": "cell 4, site 116, O 157 (In2Ga)", "note": "Its form leaves a lasting rearrangement of the film.", "r²SCAN, whole hole": 530.62, "r²SCAN, half a hole": 530.62, "LAK, whole hole": 530.35}, {"member": "cell 4, site 120, O 162 (Ga3)", "note": "Its form leaves a lasting rearrangement of the film.", "r²SCAN, half a hole": 532.73}, {"note": "Its form leaves a lasting rearrangement of the film."}, {"member": "cell 5, site 73, O 96 (In2Ga)", "note": "Its form leaves a lasting rearrangement of the film.", "r²SCAN, whole hole": 531.96, "r²SCAN, half a hole": 531.83, "LAK, whole hole": 531.92}, {"member": "cell 5, site 80, O 136 (In3Ga)", "note": "Its form leaves a lasting rearrangement of the film.", "r²SCAN, whole hole": 532.04, "r²SCAN, half a hole": 531.89, "LAK, whole hole": 531.95}, {"member": "cell 5, site 87, O 139 (InGa2)", "note": "Its form lies over another that a wider search found at its site.", "r²SCAN, whole hole": 532.42, "LAK, whole hole": 532.36}, {"member": "cell 5, site 87, from a later search, O 105 (Ga3)", "r²SCAN, whole hole": 533.04, "r²SCAN, half a hole": 533.27, "LAK, whole hole": 532.99}, {"member": "cell 5, site 92, O 105 (Ga3)", "r²SCAN, whole hole": 532.73, "r²SCAN, half a hole": 533.07, "LAK, whole hole": 532.67}, {"member": "cell 6, site 135, O 154 (InGa2)", "r²SCAN, whole hole": 532.28, "r²SCAN, half a hole": 532.16, "LAK, whole hole": 532.19}, {"member": "cell 6, site 160, O 145 (InGa2)", "r²SCAN, whole hole": 532.42, "r²SCAN, half a hole": 532.38}, {"member": "cell 6, site 169, O 157 (InGa2)", "note": "Its form lies over another that a wider search found at its site.", "r²SCAN, whole hole": 532.71, "r²SCAN, half a hole": 532.77, "LAK, whole hole": 532.63}, {"member": "cell 6, site 92, O 146 (In2Ga)", "r²SCAN, whole hole": 530.68, "r²SCAN, half a hole": 531.01, "LAK, whole hole": 530.42}, {"member": "cell 7, site 105, O 147 (Ga3)", "note": "Its form leaves a lasting rearrangement of the film. Its form lies over another that a wider search found at its site.", "r²SCAN, whole hole": 532.2, "r²SCAN, half a hole": 532.27, "LAK, whole hole": 532.14}, {"note": "Its form lies over another that a wider search found at its site.", "r²SCAN, whole hole": 532.28, "r²SCAN, half a hole": 532.08, "LAK, whole hole": 532.17}, {"note": "Its form leaves a lasting rearrangement of the film. Its form lies over another that a wider search found at its site."}, {"note": "Its form leaves a lasting rearrangement of the film."}, {"member": "cell 7, site 89, O 114 (Ga3)", "note": "Its form leaves a lasting rearrangement of the film.", "r²SCAN, whole hole": 533.05, "r²SCAN, half a hole": 533.07, "LAK, whole hole": 532.98}, {"member": "cell 8, site 115, O 139 (Ga2)", "note": "Its form leaves a lasting rearrangement of the film.", "r²SCAN, whole hole": 531.93, "r²SCAN, half a hole": 532.22, "LAK, whole hole": 531.83}, {"member": "cell 8, site 147, O 116 (Ga3)", "r²SCAN, whole hole": 533.14, "r²SCAN, half a hole": 533.34, "LAK, whole hole": 533.13}, {"member": "cell 8, site 95, O 106 (InGa2)", "r²SCAN, whole hole": 531.97, "r²SCAN, half a hole": 531.97, "LAK, whole hole": 531.9}]}, {"quantity": "the mean energy of the most changed O within 4 Å at charge +2, in eV", "methods_and_checks": ["Plane-wave PAW DFT in VASP 6.6.1, with the potentials In_d, Ga_d_GW, Zn, O and H, at 450 eV, in a periodic amorphous cell of about 72 metal atoms, made self-consistent at the one k-point (¼, ¼, ¼). Each run begins with a rough one in PBEsol, which in a charged cell gives a BRMIX warning, as it starts from neutral atoms. Every run is a single point at a structure that r²SCAN relaxed in our DFT code, in a cell that a learned potential had quenched. A defect's structure is a minimum from a search about one site. It needn't be the lowest there, nor its charge the stable one. The cell has one defect for about 100 O, and a uniform background cancels any charge. Its O are matched to the perfect film's by the least movement, which also names any vacant site, and a distance from the defect is from the nearest of that site and its H. The O K edge is the absorption of X-rays by one O's 1s electron, in the dipole approximation, as the mean of three polarisations. The cell is made self-consistent, without spin, with a whole 1s electron or half of one taken from that O and from the cell, in the meta-GGA r²SCAN or LAK. With that density held, the empty levels are found at four special k-points. A line's energy is its level, plus the cost in total energy of the whole hole in the same functional, plus one constant for each method, which puts crystalline ZnO's highest peak at 537.6 eV, the median of seven published spectra, which span 1.1 eV. Lines are Gaussians, 1 eV wide at half height, and there are no vibrations or excitations of a second electron. Everything is for 528 to 548 eV. The edge is where the cross-section first reaches 0.25 Mb, the mean energy is weighted by it, and a peak is a maximum that stands out by 3% of the highest. An initial-state shift is the depth of r²SCAN's 1s level with no hole, less the mean in the perfect cell. For that, the levels of the half of the atoms that lie furthest from the defect are aligned with the perfect cell's. The O is the hydroxyl's, or at a vacancy the one within 4 Å whose level the vacancy changes most, up or down. It's compared with the O at the same site of the perfect film. A film's spectrum would be the mean over all its O. The initial-state shifts aren't corrected for the charged defect's periodic images or background. In, Ga and Zn count as bonded to O within 2.65, 2.35 and 2.5 Å, and to H within 2.45, 2.2 and 2.25, and H to O within 1.3. At three sites in r²SCAN with a whole hole, a 3×3×3 mesh in place of the four k-points changed the cross-section by 1% on average, and moved the edge and peaks by at most 0.1 eV, though a faint peak can come or go. No larger cell was tried, and no second code has repeated a spectrum. Six measured peaks of crystalline β-Ga₂O₃, In₂O₃ and Mg(OH)₂ were compared with our nearest ones. On the scale that we had fixed beforehand, from the highest peaks of ZnO and MgO, r²SCAN's with a whole hole were 1.0 eV off on average, or 30% of the peaks' spacing, which misses our bar of 15%. That matched different peaks of MgO, so after seeing the spectra we set the scale here on ZnO alone. On it the miss is 0.5 eV (15%) with a whole hole in either functional, which is no fresh test. Half a hole does as well on the oxides, but gives no separate first peak in the hydroxide. The heights weren't checked, and we found no measured spectrum of a film like these or of a defect."], "members": [{"note": "Its form leaves a lasting rearrangement of the film. Its form lies over another that a wider search found at its site.", "r²SCAN, whole hole": 538.76, "r²SCAN, half a hole": 539.04, "LAK, whole hole": 538.76}, {"r²SCAN, whole hole": 538.75, "r²SCAN, half a hole": 539.02, "LAK, whole hole": 538.74}, {"note": "Its form leaves a lasting rearrangement of the film. Its form lies over another that a wider search found at its site.", "r²SCAN, half a hole": 538.87}, {"note": "Its form lies over another that a wider search found at its site."}, {"note": "Its form leaves a lasting rearrangement of the film.", "r²SCAN, whole hole": 538.47, "r²SCAN, half a hole": 538.82, "LAK, whole hole": 538.47}, {"note": "Its form lies over another that a wider search found at its site."}, {"note": "Its form lies over another that a wider search found at its site.", "r²SCAN, whole hole": 538.77, "r²SCAN, half a hole": 539.09, "LAK, whole hole": 538.75}, {"r²SCAN, whole hole": 539.04, "r²SCAN, half a hole": 539.52, "LAK, whole hole": 539.04}, {"member": "cell 2, site 159, O 82 (InGa2)", "note": "Its form leaves a lasting rearrangement of the film.", "r²SCAN, whole hole": 538.16, "LAK, whole hole": 538.13}, {"r²SCAN, half a hole": 539.44}, {"r²SCAN, whole hole": 538.99, "r²SCAN, half a hole": 539.47, "LAK, whole hole": 538.96}, {"member": "cell 3, site 121, O 94 (InGa2)", "note": "Its form lies over another that a wider search found at its site.", "r²SCAN, whole hole": 538.63, "r²SCAN, half a hole": 538.89}, {"member": "cell 3, site 121, from a later search, O 76 (InGa2)", "r²SCAN, whole hole": 538.99, "r²SCAN, half a hole": 539.25, "LAK, whole hole": 539.01}, {"note": "Its form leaves a lasting rearrangement of the film.", "r²SCAN, whole hole": 538.9, "r²SCAN, half a hole": 539.35, "LAK, whole hole": 538.87}, {"member": "cell 3, site 99, O 106 (InGa2)", "r²SCAN, whole hole": 538.62, "r²SCAN, half a hole": 538.9, "LAK, whole hole": 538.6}, {"member": "cell 4, site 100, O 145 (In2Ga)", "note": "Its form leaves a lasting rearrangement of the film. Its form lies over another that a wider search found at its site.", "r²SCAN, whole hole": 538.41, "LAK, whole hole": 538.31}, {"member": "cell 4, site 116, O 157 (In2Ga)", "note": "Its form leaves a lasting rearrangement of the film.", "r²SCAN, whole hole": 538.77, "r²SCAN, half a hole": 538.9, "LAK, whole hole": 538.71}, {"member": "cell 4, site 120, O 162 (Ga3)", "note": "Its form leaves a lasting rearrangement of the film.", "r²SCAN, whole hole": 538.96, "r²SCAN, half a hole": 539.39, "LAK, whole hole": 538.9}, {"note": "Its form leaves a lasting rearrangement of the film."}, {"member": "cell 5, site 73, O 96 (In2Ga)", "note": "Its form leaves a lasting rearrangement of the film.", "r²SCAN, whole hole": 538.05, "r²SCAN, half a hole": 538.32, "LAK, whole hole": 538.03}, {"member": "cell 5, site 80, O 136 (In3Ga)", "note": "Its form leaves a lasting rearrangement of the film.", "r²SCAN, whole hole": 538.11, "LAK, whole hole": 538.07}, {"member": "cell 5, site 87, O 139 (InGa2)", "note": "Its form lies over another that a wider search found at its site.", "r²SCAN, whole hole": 538.18, "r²SCAN, half a hole": 538.43, "LAK, whole hole": 538.12}, {"member": "cell 5, site 87, from a later search, O 105 (Ga3)", "r²SCAN, whole hole": 538.8, "r²SCAN, half a hole": 539.28, "LAK, whole hole": 538.76}, {"member": "cell 5, site 92, O 105 (Ga3)", "r²SCAN, half a hole": 539.25, "LAK, whole hole": 538.81}, {"member": "cell 6, site 135, O 154 (InGa2)", "r²SCAN, half a hole": 538.91, "LAK, whole hole": 538.47}, {"member": "cell 6, site 160, O 145 (InGa2)", "r²SCAN, half a hole": 538.89, "LAK, whole hole": 538.44}, {"member": "cell 6, site 169, O 157 (InGa2)", "note": "Its form lies over another that a wider search found at its site.", "r²SCAN, whole hole": 538.98, "r²SCAN, half a hole": 539.3, "LAK, whole hole": 538.96}, {"member": "cell 6, site 92, O 146 (In2Ga)", "r²SCAN, whole hole": 538.53, "LAK, whole hole": 538.5}, {"member": "cell 7, site 105, O 147 (Ga3)", "note": "Its form leaves a lasting rearrangement of the film. Its form lies over another that a wider search found at its site.", "r²SCAN, whole hole": 538.93, "r²SCAN, half a hole": 539.26, "LAK, whole hole": 538.89}, {"note": "Its form lies over another that a wider search found at its site.", "r²SCAN, whole hole": 538.45, "LAK, whole hole": 538.42}, {"note": "Its form leaves a lasting rearrangement of the film. Its form lies over another that a wider search found at its site."}, {"note": "Its form leaves a lasting rearrangement of the film."}, {"member": "cell 7, site 89, O 114 (Ga3)", "note": "Its form leaves a lasting rearrangement of the film.", "r²SCAN, whole hole": 538.77, "r²SCAN, half a hole": 539.26, "LAK, whole hole": 538.76}, {"member": "cell 8, site 115, O 139 (Ga2)", "note": "Its form leaves a lasting rearrangement of the film.", "r²SCAN, half a hole": 538.86}, {"member": "cell 8, site 147, O 116 (Ga3)", "r²SCAN, whole hole": 538.68, "LAK, whole hole": 538.65}, {"member": "cell 8, site 95, O 106 (InGa2)", "r²SCAN, whole hole": 538.35, "r²SCAN, half a hole": 538.71, "LAK, whole hole": 538.32}]}, {"quantity": "the change from the perfect film in the edge of the most changed O within 4 Å at charge +2, in eV", "methods_and_checks": ["Plane-wave PAW DFT in VASP 6.6.1, with the potentials In_d, Ga_d_GW, Zn, O and H, at 450 eV, in a periodic amorphous cell of about 72 metal atoms, made self-consistent at the one k-point (¼, ¼, ¼). Each run begins with a rough one in PBEsol, which in a charged cell gives a BRMIX warning, as it starts from neutral atoms. Every run is a single point at a structure that r²SCAN relaxed in our DFT code, in a cell that a learned potential had quenched. A defect's structure is a minimum from a search about one site. It needn't be the lowest there, nor its charge the stable one. The cell has one defect for about 100 O, and a uniform background cancels any charge. Its O are matched to the perfect film's by the least movement, which also names any vacant site, and a distance from the defect is from the nearest of that site and its H. The O K edge is the absorption of X-rays by one O's 1s electron, in the dipole approximation, as the mean of three polarisations. The cell is made self-consistent, without spin, with a whole 1s electron or half of one taken from that O and from the cell, in the meta-GGA r²SCAN or LAK. With that density held, the empty levels are found at four special k-points. A line's energy is its level, plus the cost in total energy of the whole hole in the same functional, plus one constant for each method, which puts crystalline ZnO's highest peak at 537.6 eV, the median of seven published spectra, which span 1.1 eV. Lines are Gaussians, 1 eV wide at half height, and there are no vibrations or excitations of a second electron. Everything is for 528 to 548 eV. The edge is where the cross-section first reaches 0.25 Mb, the mean energy is weighted by it, and a peak is a maximum that stands out by 3% of the highest. An initial-state shift is the depth of r²SCAN's 1s level with no hole, less the mean in the perfect cell. For that, the levels of the half of the atoms that lie furthest from the defect are aligned with the perfect cell's. The O is the hydroxyl's, or at a vacancy the one within 4 Å whose level the vacancy changes most, up or down. It's compared with the O at the same site of the perfect film. A film's spectrum would be the mean over all its O. The initial-state shifts aren't corrected for the charged defect's periodic images or background. In, Ga and Zn count as bonded to O within 2.65, 2.35 and 2.5 Å, and to H within 2.45, 2.2 and 2.25, and H to O within 1.3. At three sites in r²SCAN with a whole hole, a 3×3×3 mesh in place of the four k-points changed the cross-section by 1% on average, and moved the edge and peaks by at most 0.1 eV, though a faint peak can come or go. No larger cell was tried, and no second code has repeated a spectrum. Six measured peaks of crystalline β-Ga₂O₃, In₂O₃ and Mg(OH)₂ were compared with our nearest ones. On the scale that we had fixed beforehand, from the highest peaks of ZnO and MgO, r²SCAN's with a whole hole were 1.0 eV off on average, or 30% of the peaks' spacing, which misses our bar of 15%. That matched different peaks of MgO, so after seeing the spectra we set the scale here on ZnO alone. On it the miss is 0.5 eV (15%) with a whole hole in either functional, which is no fresh test. Half a hole does as well on the oxides, but gives no separate first peak in the hydroxide. The heights weren't checked, and we found no measured spectrum of a film like these or of a defect."], "members": [{"note": "Its form leaves a lasting rearrangement of the film. Its form lies over another that a wider search found at its site.", "r²SCAN, whole hole": 0.03, "r²SCAN, half a hole": -0.1, "LAK, whole hole": -0.01}, {"r²SCAN, whole hole": 0.03, "r²SCAN, half a hole": -0.11, "LAK, whole hole": -0.02}, {"note": "Its form leaves a lasting rearrangement of the film. Its form lies over another that a wider search found at its site.", "r²SCAN, half a hole": 0.05, "LAK, whole hole": 0.11}, {"note": "Its form lies over another that a wider search found at its site."}, {"note": "Its form leaves a lasting rearrangement of the film."}, {"note": "Its form lies over another that a wider search found at its site."}, {"note": "Its form lies over another that a wider search found at its site.", "r²SCAN, whole hole": -0.28, "r²SCAN, half a hole": -0.17, "LAK, whole hole": -0.39}, {"r²SCAN, half a hole": 0.1}, {"member": "cell 2, site 159, O 82 (InGa2)", "note": "Its form leaves a lasting rearrangement of the film."}, {"r²SCAN, whole hole": 0.57, "LAK, whole hole": 0.72}, {"r²SCAN, whole hole": 0.0, "r²SCAN, half a hole": -0.01, "LAK, whole hole": 0.01}, {"member": "cell 3, site 121, O 94 (InGa2)", "note": "Its form lies over another that a wider search found at its site.", "r²SCAN, whole hole": 0.51, "LAK, whole hole": 0.5}, {"member": "cell 3, site 121, from a later search, O 76 (InGa2)", "r²SCAN, half a hole": -0.54}, {"note": "Its form leaves a lasting rearrangement of the film.", "r²SCAN, half a hole": -0.59}, {"r²SCAN, half a hole": -0.4}, {"member": "cell 3, site 99, O 106 (InGa2)", "r²SCAN, whole hole": -0.27, "r²SCAN, half a hole": -0.37, "LAK, whole hole": -0.28}, {"member": "cell 4, site 100, O 145 (In2Ga)", "note": "Its form leaves a lasting rearrangement of the film. Its form lies over another that a wider search found at its site.", "r²SCAN, whole hole": 0.44, "r²SCAN, half a hole": 0.55}, {"member": "cell 4, site 116, O 157 (In2Ga)", "note": "Its form leaves a lasting rearrangement of the film.", "r²SCAN, whole hole": -1.62, "r²SCAN, half a hole": -1.46, "LAK, whole hole": -1.85}, {"member": "cell 4, site 120, O 162 (Ga3)", "note": "Its form leaves a lasting rearrangement of the film.", "LAK, whole hole": -0.39}, {"note": "Its form leaves a lasting rearrangement of the film."}, {"member": "cell 5, site 73, O 96 (In2Ga)", "note": "Its form leaves a lasting rearrangement of the film.", "r²SCAN, whole hole": 0.0, "r²SCAN, half a hole": 0.0, "LAK, whole hole": -0.03}, {"member": "cell 5, site 80, O 136 (In3Ga)", "note": "Its form leaves a lasting rearrangement of the film.", "r²SCAN, whole hole": -0.01, "r²SCAN, half a hole": -0.02, "LAK, whole hole": -0.07}, {"member": "cell 5, site 87, O 139 (InGa2)", "note": "Its form lies over another that a wider search found at its site.", "r²SCAN, whole hole": 0.82, "r²SCAN, half a hole": 0.81, "LAK, whole hole": 0.81}, {"member": "cell 5, site 87, from a later search, O 105 (Ga3)", "LAK, whole hole": 0.54}, {"member": "cell 5, site 92, O 105 (Ga3)"}, {"member": "cell 6, site 135, O 154 (InGa2)", "r²SCAN, whole hole": -0.09}, {"member": "cell 6, site 160, O 145 (InGa2)", "r²SCAN, whole hole": 0.27, "LAK, whole hole": 0.2}, {"member": "cell 6, site 169, O 157 (InGa2)", "note": "Its form lies over another that a wider search found at its site.", "LAK, whole hole": 0.28}, {"member": "cell 6, site 92, O 146 (In2Ga)", "r²SCAN, whole hole": -0.92, "r²SCAN, half a hole": -0.51, "LAK, whole hole": -1.14}, {"member": "cell 7, site 105, O 147 (Ga3)", "note": "Its form leaves a lasting rearrangement of the film. Its form lies over another that a wider search found at its site."}, {"note": "Its form lies over another that a wider search found at its site.", "r²SCAN, whole hole": 0.28, "LAK, whole hole": 0.21}, {"note": "Its form leaves a lasting rearrangement of the film. Its form lies over another that a wider search found at its site."}, {"note": "Its form leaves a lasting rearrangement of the film.", "r²SCAN, whole hole": -0.01, "r²SCAN, half a hole": 0.0, "LAK, whole hole": -0.08}, {"member": "cell 7, site 89, O 114 (Ga3)", "note": "Its form leaves a lasting rearrangement of the film.", "r²SCAN, half a hole": 0.39}, {"member": "cell 8, site 115, O 139 (Ga2)", "note": "Its form leaves a lasting rearrangement of the film.", "r²SCAN, whole hole": -1.54, "r²SCAN, half a hole": -1.49, "LAK, whole hole": -1.6}, {"member": "cell 8, site 147, O 116 (Ga3)", "r²SCAN, whole hole": 0.17, "r²SCAN, half a hole": 0.3}, {"member": "cell 8, site 95, O 106 (InGa2)", "r²SCAN, half a hole": -0.2, "LAK, whole hole": -0.26}]}, {"quantity": "the change from the perfect film in the mean energy of the most changed O within 4 Å at charge +2, in eV", "methods_and_checks": ["Plane-wave PAW DFT in VASP 6.6.1, with the potentials In_d, Ga_d_GW, Zn, O and H, at 450 eV, in a periodic amorphous cell of about 72 metal atoms, made self-consistent at the one k-point (¼, ¼, ¼). Each run begins with a rough one in PBEsol, which in a charged cell gives a BRMIX warning, as it starts from neutral atoms. Every run is a single point at a structure that r²SCAN relaxed in our DFT code, in a cell that a learned potential had quenched. A defect's structure is a minimum from a search about one site. It needn't be the lowest there, nor its charge the stable one. The cell has one defect for about 100 O, and a uniform background cancels any charge. Its O are matched to the perfect film's by the least movement, which also names any vacant site, and a distance from the defect is from the nearest of that site and its H. The O K edge is the absorption of X-rays by one O's 1s electron, in the dipole approximation, as the mean of three polarisations. The cell is made self-consistent, without spin, with a whole 1s electron or half of one taken from that O and from the cell, in the meta-GGA r²SCAN or LAK. With that density held, the empty levels are found at four special k-points. A line's energy is its level, plus the cost in total energy of the whole hole in the same functional, plus one constant for each method, which puts crystalline ZnO's highest peak at 537.6 eV, the median of seven published spectra, which span 1.1 eV. Lines are Gaussians, 1 eV wide at half height, and there are no vibrations or excitations of a second electron. Everything is for 528 to 548 eV. The edge is where the cross-section first reaches 0.25 Mb, the mean energy is weighted by it, and a peak is a maximum that stands out by 3% of the highest. An initial-state shift is the depth of r²SCAN's 1s level with no hole, less the mean in the perfect cell. For that, the levels of the half of the atoms that lie furthest from the defect are aligned with the perfect cell's. The O is the hydroxyl's, or at a vacancy the one within 4 Å whose level the vacancy changes most, up or down. It's compared with the O at the same site of the perfect film. A film's spectrum would be the mean over all its O. The initial-state shifts aren't corrected for the charged defect's periodic images or background. In, Ga and Zn count as bonded to O within 2.65, 2.35 and 2.5 Å, and to H within 2.45, 2.2 and 2.25, and H to O within 1.3. At three sites in r²SCAN with a whole hole, a 3×3×3 mesh in place of the four k-points changed the cross-section by 1% on average, and moved the edge and peaks by at most 0.1 eV, though a faint peak can come or go. No larger cell was tried, and no second code has repeated a spectrum. Six measured peaks of crystalline β-Ga₂O₃, In₂O₃ and Mg(OH)₂ were compared with our nearest ones. On the scale that we had fixed beforehand, from the highest peaks of ZnO and MgO, r²SCAN's with a whole hole were 1.0 eV off on average, or 30% of the peaks' spacing, which misses our bar of 15%. That matched different peaks of MgO, so after seeing the spectra we set the scale here on ZnO alone. On it the miss is 0.5 eV (15%) with a whole hole in either functional, which is no fresh test. Half a hole does as well on the oxides, but gives no separate first peak in the hydroxide. The heights weren't checked, and we found no measured spectrum of a film like these or of a defect."], "members": [{"note": "Its form leaves a lasting rearrangement of the film. Its form lies over another that a wider search found at its site."}, {"r²SCAN, whole hole": -0.37}, {"note": "Its form leaves a lasting rearrangement of the film. Its form lies over another that a wider search found at its site.", "r²SCAN, whole hole": -0.91, "r²SCAN, half a hole": -1.04, "LAK, whole hole": -0.94}, {"note": "Its form lies over another that a wider search found at its site.", "r²SCAN, whole hole": -0.4, "LAK, whole hole": -0.4}, {"note": "Its form leaves a lasting rearrangement of the film.", "r²SCAN, whole hole": -0.26, "r²SCAN, half a hole": -0.17}, {"note": "Its form lies over another that a wider search found at its site."}, {"note": "Its form lies over another that a wider search found at its site.", "LAK, whole hole": -0.37}, {"r²SCAN, whole hole": 0.37, "r²SCAN, half a hole": 0.39, "LAK, whole hole": 0.39}, {"member": "cell 2, site 159, O 82 (InGa2)", "note": "Its form leaves a lasting rearrangement of the film."}, {"r²SCAN, whole hole": 0.47, "r²SCAN, half a hole": 0.47}, {"r²SCAN, whole hole": 0.11, "r²SCAN, half a hole": 0.06, "LAK, whole hole": 0.1}, {"member": "cell 3, site 121, O 94 (InGa2)", "note": "Its form lies over another that a wider search found at its site.", "r²SCAN, whole hole": -0.03, "r²SCAN, half a hole": -0.04, "LAK, whole hole": -0.06}, {"member": "cell 3, site 121, from a later search, O 76 (InGa2)", "LAK, whole hole": 0.2}, {"note": "Its form leaves a lasting rearrangement of the film.", "r²SCAN, whole hole": -0.02, "r²SCAN, half a hole": 0.05, "LAK, whole hole": -0.04}, {"member": "cell 3, site 99, O 106 (InGa2)", "r²SCAN, whole hole": -0.09, "LAK, whole hole": -0.09}, {"member": "cell 4, site 100, O 145 (In2Ga)", "note": "Its form leaves a lasting rearrangement of the film. Its form lies over another that a wider search found at its site.", "LAK, whole hole": 0.3}, {"member": "cell 4, site 116, O 157 (In2Ga)", "note": "Its form leaves a lasting rearrangement of the film.", "r²SCAN, half a hole": 0.6, "LAK, whole hole": 0.61}, {"member": "cell 4, site 120, O 162 (Ga3)", "note": "Its form leaves a lasting rearrangement of the film.", "r²SCAN, whole hole": 0.04, "r²SCAN, half a hole": 0.0, "LAK, whole hole": 0.03}, {"note": "Its form leaves a lasting rearrangement of the film."}, {"member": "cell 5, site 73, O 96 (In2Ga)", "note": "Its form leaves a lasting rearrangement of the film."}, {"member": "cell 5, site 80, O 136 (In3Ga)", "note": "Its form leaves a lasting rearrangement of the film.", "r²SCAN, half a hole": -0.69, "LAK, whole hole": -0.64}, {"member": "cell 5, site 87, O 139 (InGa2)", "note": "Its form lies over another that a wider search found at its site.", "r²SCAN, whole hole": -0.05, "r²SCAN, half a hole": 0.05, "LAK, whole hole": -0.07}, {"member": "cell 5, site 87, from a later search, O 105 (Ga3)", "r²SCAN, whole hole": -0.07, "r²SCAN, half a hole": 0.01, "LAK, whole hole": -0.09}, {"member": "cell 5, site 92, O 105 (Ga3)", "r²SCAN, whole hole": -0.03, "r²SCAN, half a hole": -0.02, "LAK, whole hole": -0.04}, {"member": "cell 6, site 135, O 154 (InGa2)", "r²SCAN, whole hole": -0.44}, {"member": "cell 6, site 160, O 145 (InGa2)", "r²SCAN, half a hole": -0.6, "LAK, whole hole": -0.65}, {"member": "cell 6, site 169, O 157 (InGa2)", "note": "Its form lies over another that a wider search found at its site.", "r²SCAN, half a hole": 0.27, "LAK, whole hole": 0.3}, {"member": "cell 6, site 92, O 146 (In2Ga)", "r²SCAN, whole hole": -0.21}, {"member": "cell 7, site 105, O 147 (Ga3)", "note": "Its form leaves a lasting rearrangement of the film. Its form lies over another that a wider search found at its site.", "r²SCAN, half a hole": 0.17, "LAK, whole hole": 0.12}, {"note": "Its form lies over another that a wider search found at its site.", "r²SCAN, whole hole": -0.02, "r²SCAN, half a hole": -0.07, "LAK, whole hole": -0.07}, {"note": "Its form leaves a lasting rearrangement of the film. Its form lies over another that a wider search found at its site."}, {"note": "Its form leaves a lasting rearrangement of the film."}, {"member": "cell 7, site 89, O 114 (Ga3)", "note": "Its form leaves a lasting rearrangement of the film.", "r²SCAN, whole hole": 0.03, "r²SCAN, half a hole": 0.06, "LAK, whole hole": 0.01}, {"member": "cell 8, site 115, O 139 (Ga2)", "note": "Its form leaves a lasting rearrangement of the film.", "r²SCAN, half a hole": -0.6, "LAK, whole hole": -0.41}, {"member": "cell 8, site 147, O 116 (Ga3)", "r²SCAN, whole hole": -0.37, "LAK, whole hole": -0.39}, {"member": "cell 8, site 95, O 106 (InGa2)", "r²SCAN, whole hole": -0.05, "r²SCAN, half a hole": -0.03, "LAK, whole hole": -0.06}]}, {"quantity": "the edge of the most changed O within 4 Å at charge 0, in eV", "methods_and_checks": ["Plane-wave PAW DFT in VASP 6.6.1, with the potentials In_d, Ga_d_GW, Zn, O and H, at 450 eV, in a periodic amorphous cell of about 72 metal atoms, made self-consistent at the one k-point (¼, ¼, ¼). Each run begins with a rough one in PBEsol, which in a charged cell gives a BRMIX warning, as it starts from neutral atoms. Every run is a single point at a structure that r²SCAN relaxed in our DFT code, in a cell that a learned potential had quenched. A defect's structure is a minimum from a search about one site. It needn't be the lowest there, nor its charge the stable one. The cell has one defect for about 100 O, and a uniform background cancels any charge. Its O are matched to the perfect film's by the least movement, which also names any vacant site, and a distance from the defect is from the nearest of that site and its H. The O K edge is the absorption of X-rays by one O's 1s electron, in the dipole approximation, as the mean of three polarisations. The cell is made self-consistent, without spin, with a whole 1s electron or half of one taken from that O and from the cell, in the meta-GGA r²SCAN or LAK. With that density held, the empty levels are found at four special k-points. A line's energy is its level, plus the cost in total energy of the whole hole in the same functional, plus one constant for each method, which puts crystalline ZnO's highest peak at 537.6 eV, the median of seven published spectra, which span 1.1 eV. Lines are Gaussians, 1 eV wide at half height, and there are no vibrations or excitations of a second electron. Everything is for 528 to 548 eV. The edge is where the cross-section first reaches 0.25 Mb, the mean energy is weighted by it, and a peak is a maximum that stands out by 3% of the highest. An initial-state shift is the depth of r²SCAN's 1s level with no hole, less the mean in the perfect cell. For that, the levels of the half of the atoms that lie furthest from the defect are aligned with the perfect cell's. The O is the hydroxyl's, or at a vacancy the one within 4 Å whose level the vacancy changes most, up or down. It's compared with the O at the same site of the perfect film. A film's spectrum would be the mean over all its O. In, Ga and Zn count as bonded to O within 2.65, 2.35 and 2.5 Å, and to H within 2.45, 2.2 and 2.25, and H to O within 1.3. At three sites in r²SCAN with a whole hole, a 3×3×3 mesh in place of the four k-points changed the cross-section by 1% on average, and moved the edge and peaks by at most 0.1 eV, though a faint peak can come or go. No larger cell was tried, and no second code has repeated a spectrum. Six measured peaks of crystalline β-Ga₂O₃, In₂O₃ and Mg(OH)₂ were compared with our nearest ones. On the scale that we had fixed beforehand, from the highest peaks of ZnO and MgO, r²SCAN's with a whole hole were 1.0 eV off on average, or 30% of the peaks' spacing, which misses our bar of 15%. That matched different peaks of MgO, so after seeing the spectra we set the scale here on ZnO alone. On it the miss is 0.5 eV (15%) with a whole hole in either functional, which is no fresh test. Half a hole does as well on the oxides, but gives no separate first peak in the hydroxide. The heights weren't checked, and we found no measured spectrum of a film like these or of a defect."], "members": [{"member": "cell 1, site 135, O 147 (InGa2)", "r²SCAN, whole hole": 532.2, "r²SCAN, half a hole": 532.05, "LAK, whole hole": 532.12}, {"note": "Its form leaves a lasting rearrangement of the film."}, {"r²SCAN, whole hole": 531.5, "r²SCAN, half a hole": 531.29, "LAK, whole hole": 531.43}, {"r²SCAN, whole hole": 531.98, "r²SCAN, half a hole": 531.89, "LAK, whole hole": 531.94}, {"r²SCAN, whole hole": 532.72, "r²SCAN, half a hole": 532.71, "LAK, whole hole": 532.73}, {"r²SCAN, whole hole": 531.45}, {"member": "cell 2, site 159, O 146 (InGa2)", "r²SCAN, whole hole": 531.95, "r²SCAN, half a hole": 531.8, "LAK, whole hole": 531.93}, {"r²SCAN, whole hole": 531.47, "r²SCAN, half a hole": 531.44, "LAK, whole hole": 531.53}, {"member": "cell 2, site 166, O 95 (Ga3)", "r²SCAN, whole hole": 532.72, "r²SCAN, half a hole": 532.8, "LAK, whole hole": 532.68}, {"member": "cell 3, site 121, O 84 (InGa2)", "r²SCAN, half a hole": 532.26, "LAK, whole hole": 532.27}, {"r²SCAN, whole hole": 532.54, "r²SCAN, half a hole": 532.26, "LAK, whole hole": 532.5}, {"member": "cell 3, site 99, O 156 (InGa2)", "r²SCAN, whole hole": 532.42, "r²SCAN, half a hole": 532.43, "LAK, whole hole": 532.35}, {"member": "cell 4, site 100, O 145 (InGa)", "r²SCAN, whole hole": 530.2, "r²SCAN, half a hole": 530.24, "LAK, whole hole": 530.07}, {"member": "cell 4, site 116, O 136 (InGa2)", "r²SCAN, whole hole": 531.83, "r²SCAN, half a hole": 531.93, "LAK, whole hole": 531.83}, {"member": "cell 4, site 120, O 162 (Ga3)", "r²SCAN, whole hole": 532.31, "LAK, whole hole": 532.26}, {"member": "cell 4, site 93, O 78 (In2Ga)", "note": "Its form leaves a lasting rearrangement of the film.", "r²SCAN, whole hole": 531.69, "r²SCAN, half a hole": 531.61, "LAK, whole hole": 531.68}, {"member": "cell 5, site 73, O 96 (In3Ga)", "r²SCAN, whole hole": 530.9, "r²SCAN, half a hole": 530.62, "LAK, whole hole": 530.82}, {"member": "cell 5, site 87, O 101 (InGa2)", "r²SCAN, half a hole": 532.47, "LAK, whole hole": 532.52}, {"member": "cell 5, site 92, O 105 (Ga3)", "r²SCAN, whole hole": 532.85, "r²SCAN, half a hole": 532.93, "LAK, whole hole": 532.77}, {"member": "cell 6, site 135, O 123 (In2Ga)", "r²SCAN, whole hole": 531.94, "r²SCAN, half a hole": 531.76}, {"member": "cell 6, site 160, O 120 (InGa2)", "r²SCAN, whole hole": 531.89, "LAK, whole hole": 531.84}, {"member": "cell 6, site 169, O 83 (InGa2)", "note": "Its form leaves a lasting rearrangement of the film.", "r²SCAN, half a hole": 531.96, "LAK, whole hole": 531.84}, {"member": "cell 6, site 92, O 143 (InGa2)", "r²SCAN, whole hole": 532.44, "r²SCAN, half a hole": 532.46}, {"member": "cell 7, site 105, O 144 (In2Ga)", "r²SCAN, whole hole": 531.38, "r²SCAN, half a hole": 531.33, "LAK, whole hole": 531.36}, {"r²SCAN, whole hole": 532.09, "r²SCAN, half a hole": 531.92, "LAK, whole hole": 532.02}, {"r²SCAN, half a hole": 532.36, "LAK, whole hole": 532.38}, {"member": "cell 7, site 89, O 119 (InGa2)", "note": "Its form leaves a lasting rearrangement of the film.", "r²SCAN, whole hole": 532.2, "r²SCAN, half a hole": 532.01, "LAK, whole hole": 532.21}, {"member": "cell 8, site 115, O 143 (In2Ga)", "r²SCAN, whole hole": 530.94, "r²SCAN, half a hole": 530.79, "LAK, whole hole": 530.86}, {"member": "cell 8, site 147, O 92 (InGa2)", "note": "Its form is shallow in r²SCAN, and may ionise in a larger cell.", "r²SCAN, whole hole": 532.68, "r²SCAN, half a hole": 532.63, "LAK, whole hole": 532.66}, {"r²SCAN, whole hole": 531.07, "r²SCAN, half a hole": 531.25, "LAK, whole hole": 530.95}, {"member": "cell 8, site 95, O 106 (Ga2)", "r²SCAN, whole hole": 531.9, "r²SCAN, half a hole": 531.93, "LAK, whole hole": 531.85}]}, {"quantity": "the mean energy of the most changed O within 4 Å at charge 0, in eV", "methods_and_checks": ["Plane-wave PAW DFT in VASP 6.6.1, with the potentials In_d, Ga_d_GW, Zn, O and H, at 450 eV, in a periodic amorphous cell of about 72 metal atoms, made self-consistent at the one k-point (¼, ¼, ¼). Each run begins with a rough one in PBEsol, which in a charged cell gives a BRMIX warning, as it starts from neutral atoms. Every run is a single point at a structure that r²SCAN relaxed in our DFT code, in a cell that a learned potential had quenched. A defect's structure is a minimum from a search about one site. It needn't be the lowest there, nor its charge the stable one. The cell has one defect for about 100 O, and a uniform background cancels any charge. Its O are matched to the perfect film's by the least movement, which also names any vacant site, and a distance from the defect is from the nearest of that site and its H. The O K edge is the absorption of X-rays by one O's 1s electron, in the dipole approximation, as the mean of three polarisations. The cell is made self-consistent, without spin, with a whole 1s electron or half of one taken from that O and from the cell, in the meta-GGA r²SCAN or LAK. With that density held, the empty levels are found at four special k-points. A line's energy is its level, plus the cost in total energy of the whole hole in the same functional, plus one constant for each method, which puts crystalline ZnO's highest peak at 537.6 eV, the median of seven published spectra, which span 1.1 eV. Lines are Gaussians, 1 eV wide at half height, and there are no vibrations or excitations of a second electron. Everything is for 528 to 548 eV. The edge is where the cross-section first reaches 0.25 Mb, the mean energy is weighted by it, and a peak is a maximum that stands out by 3% of the highest. An initial-state shift is the depth of r²SCAN's 1s level with no hole, less the mean in the perfect cell. For that, the levels of the half of the atoms that lie furthest from the defect are aligned with the perfect cell's. The O is the hydroxyl's, or at a vacancy the one within 4 Å whose level the vacancy changes most, up or down. It's compared with the O at the same site of the perfect film. A film's spectrum would be the mean over all its O. In, Ga and Zn count as bonded to O within 2.65, 2.35 and 2.5 Å, and to H within 2.45, 2.2 and 2.25, and H to O within 1.3. At three sites in r²SCAN with a whole hole, a 3×3×3 mesh in place of the four k-points changed the cross-section by 1% on average, and moved the edge and peaks by at most 0.1 eV, though a faint peak can come or go. No larger cell was tried, and no second code has repeated a spectrum. Six measured peaks of crystalline β-Ga₂O₃, In₂O₃ and Mg(OH)₂ were compared with our nearest ones. On the scale that we had fixed beforehand, from the highest peaks of ZnO and MgO, r²SCAN's with a whole hole were 1.0 eV off on average, or 30% of the peaks' spacing, which misses our bar of 15%. That matched different peaks of MgO, so after seeing the spectra we set the scale here on ZnO alone. On it the miss is 0.5 eV (15%) with a whole hole in either functional, which is no fresh test. Half a hole does as well on the oxides, but gives no separate first peak in the hydroxide. The heights weren't checked, and we found no measured spectrum of a film like these or of a defect."], "members": [{"member": "cell 1, site 135, O 147 (InGa2)", "r²SCAN, whole hole": 539.02, "r²SCAN, half a hole": 539.36, "LAK, whole hole": 538.99}, {"note": "Its form leaves a lasting rearrangement of the film."}, {"LAK, whole hole": 538.87}, {"r²SCAN, half a hole": 538.86}, {"r²SCAN, whole hole": 539.04, "r²SCAN, half a hole": 539.49, "LAK, whole hole": 539.03}, {"r²SCAN, whole hole": 538.97, "r²SCAN, half a hole": 539.12, "LAK, whole hole": 538.97}, {"member": "cell 2, site 159, O 146 (InGa2)", "r²SCAN, whole hole": 538.87, "r²SCAN, half a hole": 539.11, "LAK, whole hole": 538.87}, {"LAK, whole hole": 538.31}, {"member": "cell 2, site 166, O 95 (Ga3)", "r²SCAN, whole hole": 538.69, "r²SCAN, half a hole": 539.11, "LAK, whole hole": 538.66}, {"member": "cell 3, site 121, O 84 (InGa2)", "r²SCAN, whole hole": 538.74, "r²SCAN, half a hole": 539.07}, {"LAK, whole hole": 538.83}, {"member": "cell 3, site 99, O 156 (InGa2)", "r²SCAN, whole hole": 538.71, "r²SCAN, half a hole": 539.01, "LAK, whole hole": 538.67}, {"member": "cell 4, site 100, O 145 (InGa)", "r²SCAN, whole hole": 538.33, "r²SCAN, half a hole": 538.42}, {"member": "cell 4, site 116, O 136 (InGa2)", "r²SCAN, whole hole": 538.51, "r²SCAN, half a hole": 538.75, "LAK, whole hole": 538.51}, {"member": "cell 4, site 120, O 162 (Ga3)", "r²SCAN, whole hole": 539.08, "r²SCAN, half a hole": 539.5, "LAK, whole hole": 539.03}, {"member": "cell 4, site 93, O 78 (In2Ga)", "note": "Its form leaves a lasting rearrangement of the film.", "r²SCAN, whole hole": 538.42, "r²SCAN, half a hole": 538.64, "LAK, whole hole": 538.44}, {"member": "cell 5, site 73, O 96 (In3Ga)", "r²SCAN, whole hole": 538.63, "r²SCAN, half a hole": 538.64, "LAK, whole hole": 538.64}, {"member": "cell 5, site 87, O 101 (InGa2)", "LAK, whole hole": 538.31}, {"member": "cell 5, site 92, O 105 (Ga3)", "r²SCAN, whole hole": 538.69, "r²SCAN, half a hole": 539.02, "LAK, whole hole": 538.63}, {"member": "cell 6, site 135, O 123 (In2Ga)", "r²SCAN, half a hole": 538.98}, {"member": "cell 6, site 160, O 120 (InGa2)", "r²SCAN, whole hole": 538.66, "r²SCAN, half a hole": 538.85, "LAK, whole hole": 538.67}, {"member": "cell 6, site 169, O 83 (InGa2)", "note": "Its form leaves a lasting rearrangement of the film.", "r²SCAN, whole hole": 538.61, "r²SCAN, half a hole": 539.03, "LAK, whole hole": 538.57}, {"member": "cell 6, site 92, O 143 (InGa2)", "r²SCAN, whole hole": 538.92, "r²SCAN, half a hole": 539.22, "LAK, whole hole": 538.91}, {"member": "cell 7, site 105, O 144 (In2Ga)", "r²SCAN, whole hole": 538.8, "r²SCAN, half a hole": 538.92, "LAK, whole hole": 538.81}, {"r²SCAN, whole hole": 538.44, "r²SCAN, half a hole": 538.57, "LAK, whole hole": 538.42}, {"r²SCAN, whole hole": 538.25, "LAK, whole hole": 538.21}, {"member": "cell 7, site 89, O 119 (InGa2)", "note": "Its form leaves a lasting rearrangement of the film.", "r²SCAN, whole hole": 539.06, "r²SCAN, half a hole": 539.44, "LAK, whole hole": 539.04}, {"member": "cell 8, site 115, O 143 (In2Ga)", "r²SCAN, whole hole": 538.18, "r²SCAN, half a hole": 538.35, "LAK, whole hole": 538.12}, {"member": "cell 8, site 147, O 92 (InGa2)", "note": "Its form is shallow in r²SCAN, and may ionise in a larger cell.", "r²SCAN, half a hole": 539.27, "LAK, whole hole": 538.89}, {"r²SCAN, whole hole": 538.31, "r²SCAN, half a hole": 538.52, "LAK, whole hole": 538.26}, {"member": "cell 8, site 95, O 106 (Ga2)", "r²SCAN, whole hole": 538.22, "LAK, whole hole": 538.19}]}, {"quantity": "the change from the perfect film in the edge of the most changed O within 4 Å at charge 0, in eV", "methods_and_checks": ["Plane-wave PAW DFT in VASP 6.6.1, with the potentials In_d, Ga_d_GW, Zn, O and H, at 450 eV, in a periodic amorphous cell of about 72 metal atoms, made self-consistent at the one k-point (¼, ¼, ¼). Each run begins with a rough one in PBEsol, which in a charged cell gives a BRMIX warning, as it starts from neutral atoms. Every run is a single point at a structure that r²SCAN relaxed in our DFT code, in a cell that a learned potential had quenched. A defect's structure is a minimum from a search about one site. It needn't be the lowest there, nor its charge the stable one. The cell has one defect for about 100 O, and a uniform background cancels any charge. Its O are matched to the perfect film's by the least movement, which also names any vacant site, and a distance from the defect is from the nearest of that site and its H. The O K edge is the absorption of X-rays by one O's 1s electron, in the dipole approximation, as the mean of three polarisations. The cell is made self-consistent, without spin, with a whole 1s electron or half of one taken from that O and from the cell, in the meta-GGA r²SCAN or LAK. With that density held, the empty levels are found at four special k-points. A line's energy is its level, plus the cost in total energy of the whole hole in the same functional, plus one constant for each method, which puts crystalline ZnO's highest peak at 537.6 eV, the median of seven published spectra, which span 1.1 eV. Lines are Gaussians, 1 eV wide at half height, and there are no vibrations or excitations of a second electron. Everything is for 528 to 548 eV. The edge is where the cross-section first reaches 0.25 Mb, the mean energy is weighted by it, and a peak is a maximum that stands out by 3% of the highest. An initial-state shift is the depth of r²SCAN's 1s level with no hole, less the mean in the perfect cell. For that, the levels of the half of the atoms that lie furthest from the defect are aligned with the perfect cell's. The O is the hydroxyl's, or at a vacancy the one within 4 Å whose level the vacancy changes most, up or down. It's compared with the O at the same site of the perfect film. A film's spectrum would be the mean over all its O. In, Ga and Zn count as bonded to O within 2.65, 2.35 and 2.5 Å, and to H within 2.45, 2.2 and 2.25, and H to O within 1.3. At three sites in r²SCAN with a whole hole, a 3×3×3 mesh in place of the four k-points changed the cross-section by 1% on average, and moved the edge and peaks by at most 0.1 eV, though a faint peak can come or go. No larger cell was tried, and no second code has repeated a spectrum. Six measured peaks of crystalline β-Ga₂O₃, In₂O₃ and Mg(OH)₂ were compared with our nearest ones. On the scale that we had fixed beforehand, from the highest peaks of ZnO and MgO, r²SCAN's with a whole hole were 1.0 eV off on average, or 30% of the peaks' spacing, which misses our bar of 15%. That matched different peaks of MgO, so after seeing the spectra we set the scale here on ZnO alone. On it the miss is 0.5 eV (15%) with a whole hole in either functional, which is no fresh test. Half a hole does as well on the oxides, but gives no separate first peak in the hydroxide. The heights weren't checked, and we found no measured spectrum of a film like these or of a defect."], "members": [{"member": "cell 1, site 135, O 147 (InGa2)", "r²SCAN, whole hole": -0.56, "LAK, whole hole": -0.63}, {"note": "Its form leaves a lasting rearrangement of the film.", "r²SCAN, whole hole": 0.05, "r²SCAN, half a hole": 0.03, "LAK, whole hole": 0.0}, {"LAK, whole hole": -0.26}, {"r²SCAN, whole hole": -0.44}, {"r²SCAN, whole hole": -0.51, "r²SCAN, half a hole": -0.85, "LAK, whole hole": -0.5}, {"member": "cell 2, site 159, O 146 (InGa2)", "r²SCAN, half a hole": -0.41}, {"r²SCAN, whole hole": 0.1, "LAK, whole hole": 0.2}, {"member": "cell 2, site 166, O 95 (Ga3)", "r²SCAN, whole hole": 0.08, "r²SCAN, half a hole": -0.4, "LAK, whole hole": 0.05}, {"member": "cell 3, site 121, O 84 (InGa2)", "r²SCAN, half a hole": 0.5, "LAK, whole hole": 0.54}, {"r²SCAN, half a hole": -0.2}, {"r²SCAN, half a hole": -0.54}, {"member": "cell 3, site 99, O 156 (InGa2)", "r²SCAN, half a hole": -0.5, "LAK, whole hole": -0.47}, {"member": "cell 4, site 100, O 145 (InGa)"}, {"member": "cell 4, site 116, O 136 (InGa2)", "r²SCAN, whole hole": -0.68, "r²SCAN, half a hole": -0.57, "LAK, whole hole": -0.71}, {"member": "cell 4, site 120, O 162 (Ga3)", "r²SCAN, half a hole": -0.63, "LAK, whole hole": -0.5}, {"member": "cell 4, site 93, O 78 (In2Ga)", "note": "Its form leaves a lasting rearrangement of the film.", "r²SCAN, whole hole": -0.54, "r²SCAN, half a hole": -0.55, "LAK, whole hole": -0.54}, {"member": "cell 5, site 73, O 96 (In3Ga)", "r²SCAN, whole hole": -0.85, "r²SCAN, half a hole": -0.91, "LAK, whole hole": -0.86}, {"member": "cell 5, site 87, O 101 (InGa2)"}, {"member": "cell 5, site 92, O 105 (Ga3)"}, {"member": "cell 6, site 135, O 123 (In2Ga)", "LAK, whole hole": -0.21}, {"member": "cell 6, site 160, O 120 (InGa2)", "r²SCAN, whole hole": -0.54, "r²SCAN, half a hole": -0.6, "LAK, whole hole": -0.59}, {"member": "cell 6, site 169, O 83 (InGa2)", "note": "Its form leaves a lasting rearrangement of the film.", "r²SCAN, whole hole": -0.39, "r²SCAN, half a hole": -0.57, "LAK, whole hole": -0.41}, {"member": "cell 6, site 92, O 143 (InGa2)", "r²SCAN, whole hole": -0.03, "r²SCAN, half a hole": -0.11, "LAK, whole hole": -0.05}, {"member": "cell 7, site 105, O 144 (In2Ga)", "r²SCAN, half a hole": -0.61}, {"r²SCAN, whole hole": 0.63, "r²SCAN, half a hole": 0.63, "LAK, whole hole": 0.55}, {"r²SCAN, whole hole": -0.26}, {"member": "cell 7, site 89, O 119 (InGa2)", "note": "Its form leaves a lasting rearrangement of the film.", "r²SCAN, whole hole": -0.07, "LAK, whole hole": 0.0}, {"member": "cell 8, site 115, O 143 (In2Ga)", "r²SCAN, half a hole": -0.55, "LAK, whole hole": -0.47}, {"member": "cell 8, site 147, O 92 (InGa2)", "note": "Its form is shallow in r²SCAN, and may ionise in a larger cell.", "r²SCAN, half a hole": 0.26}, {"r²SCAN, whole hole": -0.74, "LAK, whole hole": -0.8}, {"member": "cell 8, site 95, O 106 (Ga2)"}]}, {"quantity": "the change from the perfect film in the mean energy of the most changed O within 4 Å at charge 0, in eV", "methods_and_checks": ["Plane-wave PAW DFT in VASP 6.6.1, with the potentials In_d, Ga_d_GW, Zn, O and H, at 450 eV, in a periodic amorphous cell of about 72 metal atoms, made self-consistent at the one k-point (¼, ¼, ¼). Each run begins with a rough one in PBEsol, which in a charged cell gives a BRMIX warning, as it starts from neutral atoms. Every run is a single point at a structure that r²SCAN relaxed in our DFT code, in a cell that a learned potential had quenched. A defect's structure is a minimum from a search about one site. It needn't be the lowest there, nor its charge the stable one. The cell has one defect for about 100 O, and a uniform background cancels any charge. Its O are matched to the perfect film's by the least movement, which also names any vacant site, and a distance from the defect is from the nearest of that site and its H. The O K edge is the absorption of X-rays by one O's 1s electron, in the dipole approximation, as the mean of three polarisations. The cell is made self-consistent, without spin, with a whole 1s electron or half of one taken from that O and from the cell, in the meta-GGA r²SCAN or LAK. With that density held, the empty levels are found at four special k-points. A line's energy is its level, plus the cost in total energy of the whole hole in the same functional, plus one constant for each method, which puts crystalline ZnO's highest peak at 537.6 eV, the median of seven published spectra, which span 1.1 eV. Lines are Gaussians, 1 eV wide at half height, and there are no vibrations or excitations of a second electron. Everything is for 528 to 548 eV. The edge is where the cross-section first reaches 0.25 Mb, the mean energy is weighted by it, and a peak is a maximum that stands out by 3% of the highest. An initial-state shift is the depth of r²SCAN's 1s level with no hole, less the mean in the perfect cell. For that, the levels of the half of the atoms that lie furthest from the defect are aligned with the perfect cell's. The O is the hydroxyl's, or at a vacancy the one within 4 Å whose level the vacancy changes most, up or down. It's compared with the O at the same site of the perfect film. A film's spectrum would be the mean over all its O. In, Ga and Zn count as bonded to O within 2.65, 2.35 and 2.5 Å, and to H within 2.45, 2.2 and 2.25, and H to O within 1.3. At three sites in r²SCAN with a whole hole, a 3×3×3 mesh in place of the four k-points changed the cross-section by 1% on average, and moved the edge and peaks by at most 0.1 eV, though a faint peak can come or go. No larger cell was tried, and no second code has repeated a spectrum. Six measured peaks of crystalline β-Ga₂O₃, In₂O₃ and Mg(OH)₂ were compared with our nearest ones. On the scale that we had fixed beforehand, from the highest peaks of ZnO and MgO, r²SCAN's with a whole hole were 1.0 eV off on average, or 30% of the peaks' spacing, which misses our bar of 15%. That matched different peaks of MgO, so after seeing the spectra we set the scale here on ZnO alone. On it the miss is 0.5 eV (15%) with a whole hole in either functional, which is no fresh test. Half a hole does as well on the oxides, but gives no separate first peak in the hydroxide. The heights weren't checked, and we found no measured spectrum of a film like these or of a defect."], "members": [{"member": "cell 1, site 135, O 147 (InGa2)"}, {"note": "Its form leaves a lasting rearrangement of the film.", "r²SCAN, whole hole": -0.07, "LAK, whole hole": -0.07}, {"LAK, whole hole": 0.44}, {"r²SCAN, whole hole": -0.04, "r²SCAN, half a hole": -0.17, "LAK, whole hole": -0.04}, {"r²SCAN, whole hole": -0.06, "r²SCAN, half a hole": -0.2, "LAK, whole hole": -0.07}, {"member": "cell 2, site 159, O 146 (InGa2)", "r²SCAN, half a hole": 0.12}, {"member": "cell 2, site 166, O 95 (Ga3)", "r²SCAN, whole hole": -0.12}, {"member": "cell 3, site 121, O 84 (InGa2)", "r²SCAN, whole hole": -0.05, "r²SCAN, half a hole": -0.05, "LAK, whole hole": -0.08}, {"r²SCAN, whole hole": -0.5}, {"r²SCAN, whole hole": 0.0, "r²SCAN, half a hole": -0.12, "LAK, whole hole": -0.01}, {"member": "cell 3, site 99, O 156 (InGa2)", "r²SCAN, whole hole": 0.06, "r²SCAN, half a hole": -0.05, "LAK, whole hole": 0.07}, {"member": "cell 4, site 100, O 145 (InGa)", "r²SCAN, half a hole": 0.06}, {"member": "cell 4, site 116, O 136 (InGa2)", "r²SCAN, whole hole": -0.05, "LAK, whole hole": -0.07}, {"member": "cell 4, site 120, O 162 (Ga3)", "r²SCAN, half a hole": 0.1}, {"member": "cell 4, site 93, O 78 (In2Ga)", "note": "Its form leaves a lasting rearrangement of the film.", "r²SCAN, whole hole": 0.0, "r²SCAN, half a hole": -0.11, "LAK, whole hole": 0.01}, {"member": "cell 5, site 73, O 96 (In3Ga)", "r²SCAN, half a hole": -0.81}, {"member": "cell 5, site 87, O 101 (InGa2)"}, {"member": "cell 5, site 92, O 105 (Ga3)", "LAK, whole hole": -0.21}, {"member": "cell 6, site 135, O 123 (In2Ga)", "r²SCAN, half a hole": 0.09}, {"member": "cell 6, site 160, O 120 (InGa2)", "r²SCAN, half a hole": -0.28}, {"member": "cell 6, site 169, O 83 (InGa2)", "note": "Its form leaves a lasting rearrangement of the film.", "r²SCAN, whole hole": -0.38, "r²SCAN, half a hole": -0.44, "LAK, whole hole": -0.39}, {"member": "cell 6, site 92, O 143 (InGa2)"}, {"member": "cell 7, site 105, O 144 (In2Ga)", "r²SCAN, whole hole": 0.41}, {"LAK, whole hole": -0.37}, {"r²SCAN, whole hole": -0.05, "r²SCAN, half a hole": -0.08, "LAK, whole hole": -0.06}, {"member": "cell 7, site 89, O 119 (InGa2)", "note": "Its form leaves a lasting rearrangement of the film.", "r²SCAN, half a hole": 0.2, "LAK, whole hole": 0.17}, {"member": "cell 8, site 115, O 143 (In2Ga)", "r²SCAN, whole hole": -0.27, "LAK, whole hole": -0.27}, {"member": "cell 8, site 147, O 92 (InGa2)", "note": "Its form is shallow in r²SCAN, and may ionise in a larger cell."}, {"r²SCAN, whole hole": -0.04, "r²SCAN, half a hole": -0.08, "LAK, whole hole": -0.03}, {"member": "cell 8, site 95, O 106 (Ga2)", "LAK, whole hole": -0.2}]}]}